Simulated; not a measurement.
{"formula": "LaCo2GeP", "space_group": "I4mm", "property": "relaxed structure and formation energy", "method": {"name": "r²SCAN", "program": "dft", "known_error": "On magnetic metals in our tests, it missed measured formation enthalpies by 0.08 eV per atom and volumes by 2% on average. Its competing phases and elements may have used one too. Put on one zero, their energies agreed within 0.13 meV per atom in nine of ten, but about one magnetic run in fifty ended in another state."}, "notes": ["A learned potential took the relaxation's first steps, and DFT finished it. No distortion of lower symmetry was looked for, except any that an order of spins or orbitals brings, so the crystal may be unstable against one.", "The hull is built from a list of measured and predicted phases of these elements, in the same method. Most of those were relaxed by a learned potential and then loosely by DFT, which in a few left the potential's cell as it was.", "In our tests the cohesive energies of 22 transition metals missed by 0.4 eV per atom on average, and a compound carries its elements' errors in proportion.", "The states at the Fermi level are averaged over about 0.1 eV.", "Our list of phases has no other structure of this formula, so none was compared.", "r²SCAN puts the magnetic metals Cr, Fe and Co too low in energy beside many of their compounds, so one that has been made can seem unstable, most of all where that element is among its competing phases. In our tests, the formation energies of CoSb, Co₂P, Zr₂Co, HfCo₂, FeGe, FeSi and Cr₃Si lay about 0.1 to 0.2 eV per atom above measured ones, but those of Pt's alloys with Cr or Fe (CrPt₃, FePt, FePt₃ and Fe₃Pt) lay about as far below.", "r²SCAN can give a metal moments that are too large, or that the real one lacks, and can choose the wrong order."], "values": {"formation_energy_eV_per_atom": -0.774, "energy_above_hull_meV_per_atom": 0, "cohesive_energy_eV_per_atom": 4.9, "band_gap_eV": 0.0, "states_at_fermi_level_per_eV_per_atom": 0.51, "unenhanced_sommerfeld_coefficient_mJ_per_K2_per_mol_of_atoms": 1.21, "density_g_per_cm3": 7.33, "volume_Å3_per_atom": 16.34, "magnetic_order": "ferromagnetic", "kind_of_order_is_decided_in_this_method": true, "net_moment_μB_per_formula_unit": 1.74, "dimensions_of_bonding": 3, "is_polar": true, "nearest_neighbours_Å": {"Co–P": 2.23, "Co–Ge": 2.35, "La–Co": 3.14}, "neighbours": {"La": "8 Co (4 at 3.14 and 4 at 3.31 Å), 4 Ge at 3.19 Å, 4 P at 3.19 Å and 4 La at 4.03 Å [1 more P at 3.58 Å]", "Co": "2 P at 2.23 Å, 2 Ge at 2.35 Å, 4 Co at 2.85 Å and 4 La (2 at 3.14 and 2 at 3.31 Å)", "Ge": "4 Co at 2.35 Å, 1 P at 2.86 Å and 4 La at 3.19 Å [1 more La at 3.60 Å]", "P": "4 Co at 2.23 Å, 1 Ge at 2.86 Å and 4 La at 3.19 Å"}, "lowest_mixture_of_other_formulas": [{"formula": "LaCo2Ge2", "space_group": "I4/mmm", "share_of_atoms": 0.5, "formation_energy_eV_per_atom": -0.537, "structure_is_from": "the Materials Project"}, {"formula": "LaCo2P2", "space_group": "I4/mmm", "share_of_atoms": 0.5, "formation_energy_eV_per_atom": -1.01, "structure_is_from": "the Materials Project"}], "energy_above_that_mixture_meV_per_atom": -1}, "structure": {"cell": {"a": 4.034, "c": 10.037}, "sites": [["La", "2a", 0, 0, 0], ["Co", "4b", 0, 0.5, 0.2392], ["Ge", "2a", 0, 0, 0.3585], ["P", "2a", 0, 0, 0.6433]], "relaxed_in": "r²SCAN", "before_relaxation": {"source": "a calculated one from the Open Quantum Materials Database", "space_group": "I4mm", "cell": {"a": 4.033, "c": 10.059}, "sites": [["La", "2a", 0, 0, 0], ["Co", "4b", 0, 0.5, 0.2391], ["Ge", "2a", 0, 0, 0.3628], ["P", "2a", 0, 0, 0.6389]]}}, "notes_on_the_results": {"notes": ["Through its 4 P, La shares edges with 4 La, and corners with 4 La (La–P–La 126°). That count leaves out Co and Ge.", "The formation energy is relative to double hcp La, ferromagnetic fcc Co (lower in r²SCAN than its usual form), diamond Ge and black P (measured enthalpies usually start from red P or else from white P, which lies higher).", "The relaxed crystal is itself among the listed phases, one from OQMD."]}, "run_times": {"relaxation_and_ground_state": ["The learned potential PET-OMat, first guess at the structure, which DFT may not use (5 atoms): 7 s on 4 vCPUs (Intel Xeon).", "r²SCAN single point, 9 runs: from 8 s (5 atoms, 512 k-points, light settings) to 28 s (5 atoms, 1,125 k-points, spin-polarised) on 4 vCPUs (AMD EPYC), summing to 3.1 min.", "r²SCAN single point, 5 runs (spin-polarised): from 16 s (10 atoms, 576 k-points) to 27 s (20 atoms, 128 k-points, light settings) on 16 vCPUs (AMD EPYC), summing to 1.8 min.", "r²SCAN relaxation (5 atoms, 512 k-points, spin-polarised, 6 steps): 28 s on 4 vCPUs (AMD EPYC).", "r²SCAN relaxation, 3 runs (spin-polarised): from 14 s (5 atoms, 1,125 k-points, 4 steps) to 31 s (10 atoms, 576 k-points, 5 steps) on 16 vCPUs (AMD EPYC), summing to 69 s.", "r²SCAN single point (5 atoms, 512 k-points, spin-polarised, light settings): 51 s on 4 vCPUs (AMD EPYC).", "r²SCAN single point with band energies (5 atoms, 1,152 k-points, bands at 284 k-points, spin-polarised): 23 s on 16 vCPUs (AMD EPYC).", "Together these used 71 vCPU-minutes."]}}